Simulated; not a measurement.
{"material": "PbSnO₃/LaSc₀.₅Y₀.₅O₃ on LaSc₀.₅Y₀.₅O₃(001)", "family": "junctions of perovskite oxides", "design": {"substrate": "LaSc0.5Y0.5O3", "face": "001", "first": "PbSnO3", "second": "LaSc0.5Y0.5O3"}, "junction": "PbSnO₃/LaSc₀.₅Y₀.₅O₃ on LaSc₀.₅Y₀.₅O₃(001)", "structure": "perovskite", "substrate": "LaSc₀.₅Y₀.₅O₃", "face": "(001)", "method": {"program": "dft", "version": "0.2.0 for most permittivities and relaxations of superlattices", "settings": "PAW at 520 eV. Each layer is relaxed in r²SCAN as a strained bulk crystal. Its band edges are those of a dielectric-dependent hybrid, which is PBE0 with its share of exact exchange set once to the inverse of the layer's electronic permittivity in r²SCAN. r²SCAN adds the shifts from a finer k-mesh and from spin–orbit coupling. The potentials at the atoms of an r²SCAN superlattice line up the two layers, whose middles are held while the interfaces relax, and the barriers are the mean of its two interfaces'."}, "check_against_measurements": {"summary": "The barrier for holes was compared with five measured junctions (Schafranek et al., 2011; Treske et al., 2015; Baniecki et al., 2017; Kim et al., 2019; Hoffmann et al., 2026), which are too few for a verdict. Two of the five are photoemission values that their authors think 0.3 and 0.4 eV too small, and two more junctions were left out since laboratories disagree. Its mean error was 0.58 eV in a value, more than the measured values' mean size of 0.34 eV, and 0.43 eV in a change between two junctions, which beats predicting no change (0.73 eV) only through one of the five. Two barriers calculated as 1.1 eV were measured as 0.16 and 0.30 eV, and one calculated as −0.54 eV as 0.15 eV. HSE06, which hadn't been chosen beforehand, did better on the same five, with 0.37 eV in a value and 0.16 eV in a change. The barrier for electrons did worse than predicting no change, with a mean error of 1.2 eV on six junctions, whose values were derived from valence offsets and gaps, or from tunnelling fits that their authors call underestimates (Kim et al., 2017 and 2019; Cho et al., 2021). Alloys and the gaps are unchecked.", "properties": {"barrier for holes": {"bar": "missed, with too few cases, an error in a change of 0.43 eV, against a bar of 0.35 and 0.73 for predicting no change, and an error in a value of 0.58 eV, against a bar of 0.17", "least_change_taken_as_resolved": "0.75 eV"}}, "failed": {"barrier for electrons": "an error in a change of 0.83 eV, against a bar of 0.13 and 0.27 for predicting no change"}}, "warnings": "An alloy is one small ordered cell, the interfaces are undoped, and the atoms don't vibrate. Whether a layer could be grown, or would relax its strain, separate or take another structure, is untested. Each bulk layer keeps a centre of inversion, so a ferroelectric is calculated unpolarised. The superlattice's free planes can polarise. In five junctions with a titanate, barring their moves in the plane changed the r²SCAN line-up by up to 0.05 eV. Relaxed in the DFT code's r²SCAN, eleven alloys' lattice constants lay from 0.1% below to 0.8% above the interpolated ones, so an alloy's strains can be out by that much. Two B cations in equal amounts are in rock-salt order, whose gap may be far from a random alloy's. The layers share an AO plane at one interface and a BO₂ plane at the other, and the barriers are the mean of the two. Those planes leave no charge even where the cations' valences differ, so any electron gas is left out.", "definitions": "The barrier for electrons is the second layer's conduction edge less the first's, and that for holes is the first's valence edge less the second's. Of the four methods, the last is the result, and the only one that the check against measurements speaks of. The substrate only sets the lattice in the plane. Strain is positive under tension, against a lattice that in an alloy is interpolated linearly between calculated ones.", "barriers_from_the_first_layer_into_the_second_eV": {"r²SCAN": {"electrons": 2.287, "holes": 0.284}, "HSE06": {"electrons": 2.811, "holes": 0.444}, "dielectric-dependent hybrid": {"electrons": 2.934, "holes": 0.671}, "that hybrid with spin–orbit coupling": {"electrons": 2.969, "holes": 0.642}}, "calculated_alignment": "straddling (type I)", "layers": [{"material": "PbSnO₃", "is_an_ordered_model_of_an_alloy": false, "strains_along_the_cell_vectors_in_the_plane_percent": [1.88, 1.88], "principal_strains_in_the_plane_percent": [1.88, 1.88], "strain_along_the_growth_percent": -1.88, "mean_bonds_A": {"Sn–O": 2.081}, "mean_B_O_B_angles_degrees": {"in the plane": 161.4, "across the plane": 157.1}, "electronic_permittivity_r2scan": 5.6, "share_of_exact_exchange": 0.178, "orbitals_of_the_edges_r2scan": {"valence": {"O 2p": 0.753, "Pb 6s": 0.241}, "conduction": {"O 2s": 0.117, "O 2p": 0.294, "Sn 5s": 0.542, "Pb 6s": 0.044}}, "gap_eV": {"r²SCAN": 2.126, "HSE06": 2.796, "dielectric-dependent hybrid": 2.941, "that hybrid with spin–orbit coupling": 2.931}, "structure_before_relaxing_A": {"symbols": ["O", "O", "O", "O", "O", "O", "O", "O", "O", "O", "O", "O", "Sn", "Sn", "Sn", "Sn", "Pb", "Pb", "Pb", "Pb"], "cell": [[5.867, 0.0, 0.0], [0.0, 5.867, 0.0], [0.0, 0.0, 8.053717]], "positions": [[1.320075, 1.613425, -0.201354], [4.253575, 1.320075, 0.201354], [1.613425, 4.546925, -0.201354], [4.546925, 4.253575, 0.201354], [0.293334, 0.0, 2.013429], [2.640166, 2.9335, 2.013429], [1.320075, 1.613425, 4.228213], [4.253575, 1.320075, 3.825504], [1.613425, 4.546925, 4.228213], [4.546925, 4.253575, 3.825504], [-0.293334, 0.0, 6.040288], [3.226834, 2.9335, 6.040288], [0.0, 0.0, 0.0], [2.9335, 2.9335, 0.0], [0.0, 0.0, 4.026858], [2.9335, 2.9335, 4.026858], [2.9335, 0.0, 2.013429], [0.0, 2.9335, 2.013429], [2.9335, 0.0, 6.040288], [0.0, 2.9335, 6.040288]]}, "structure_after_relaxing_A": {"symbols": ["O", "O", "O", "O", "O", "O", "O", "O", "O", "O", "O", "O", "Sn", "Sn", "Sn", "Sn", "Pb", "Pb", "Pb", "Pb"], "cell": [[5.867, 0.0, 0.0], [0.0, 5.867, 0.0], [0.0, 0.0, 7.990703]], "positions": [[1.466367, 1.467022, 7.650766], [4.399867, 1.466478, 0.339937], [1.467133, 4.400522, 7.650766], [4.400633, 4.399978, 0.339937], [0.404554, 0.001597, 1.997676], [2.528946, 2.935097, 1.997676], [1.466367, 1.467022, 4.335289], [4.399867, 1.466478, 3.655414], [1.467133, 4.400522, 4.335289], [4.400633, 4.399978, 3.655414], [5.462446, -0.001597, 5.993027], [3.338054, 2.931903, 5.993027], [0.0, 0.0, 0.0], [2.9335, 2.9335, 0.0], [0.0, -0.0, 3.995351], [2.9335, 2.9335, 3.995351], [3.038768, -0.001792, 1.997676], [-0.105268, 2.931708, 1.997676], [2.828232, 0.001792, 5.993027], [0.105268, 2.935292, 5.993027]]}}, {"material": "LaSc₀.₅Y₀.₅O₃", "is_an_ordered_model_of_an_alloy": true, "strains_along_the_cell_vectors_in_the_plane_percent": [0.0, 0.0], "principal_strains_in_the_plane_percent": [0.0, 0.0], "strain_along_the_growth_percent": 0.1, "mean_bonds_A": {"Sc–O": 2.122, "Y–O": 2.247}, "mean_B_O_B_angles_degrees": {"in the plane": 144.6, "across the plane": 141.4}, "electronic_permittivity_r2scan": 4.44, "share_of_exact_exchange": 0.225, "orbitals_of_the_edges_r2scan": {"valence": {"O 2p": 0.937, "La 5p": 0.022, "La 5d": 0.015, "La 4f": 0.008}, "conduction": {"O 2p": 0.022, "Sc 3d": 0.313, "Y 4d": 0.208, "La 5d": 0.107, "La 4f": 0.349}}, "gap_eV": {"r²SCAN": 4.698, "HSE06": 6.051, "dielectric-dependent hybrid": 6.547, "that hybrid with spin–orbit coupling": 6.542}, "structure_before_relaxing_A": {"symbols": ["O", "O", "O", "O", "O", "O", "O", "O", "O", "O", "O", "O", "Sc", "Y", "Y", "Sc", "La", "La", "La", "La"], "cell": [[5.867, 0.0, 0.0], [0.0, 5.867, 0.0], [0.0, 0.0, 8.297]], "positions": [[1.320075, 1.613425, -0.20743], [4.253575, 1.320075, 0.20743], [1.613425, 4.546925, -0.20743], [4.546925, 4.253575, 0.20743], [0.293343, 0.0, 2.07425], [2.640157, 2.9335, 2.07425], [1.320075, 1.613425, 4.35593], [4.253575, 1.320075, 3.94107], [1.613425, 4.546925, 4.35593], [4.546925, 4.253575, 3.94107], [-0.293343, 0.0, 6.22275], [3.226843, 2.9335, 6.22275], [0.0, 0.0, 0.0], [2.9335, 2.9335, 0.0], [0.0, 0.0, 4.1485], [2.9335, 2.9335, 4.1485], [2.9335, 0.0, 2.07425], [0.0, 2.9335, 2.07425], [2.9335, 0.0, 6.22275], [0.0, 2.9335, 6.22275]]}, "structure_after_relaxing_A": {"symbols": ["O", "O", "O", "O", "O", "O", "O", "O", "O", "O", "O", "O", "Sc", "Y", "Y", "Sc", "La", "La", "La", "La"], "cell": [[5.867, 0.0, 0.0], [0.0, 5.867, 0.0], [0.059786, 0.0, 8.305621]], "positions": [[1.173385, 1.731925, 7.794334], [4.166586, 1.132, 0.511847], [1.760201, 4.735, 7.793774], [4.753401, 4.135075, 0.511287], [0.692224, 0.261315, 2.007949], [2.271169, 3.194815, 2.144861], [1.262979, 1.8015, 4.664658], [4.076992, 1.201575, 3.641523], [1.849794, 4.665425, 4.664097], [4.663808, 4.0655, 3.640963], [5.234562, -0.261315, 6.297672], [3.655618, 2.672185, 6.16076], [0.0, -0.0, -0.0], [2.9335, 2.9335, -0.0], [0.029893, -0.0, 4.15281], [2.963393, 2.9335, 4.15281], [3.021857, -0.259822, 2.087047], [-0.058464, 2.673678, 2.065763], [2.904929, 0.259822, 6.218574], [0.118251, 3.193322, 6.239858]]}}], "superlattice": {"thicknesses_A": {"LaSc₀.₅Y₀.₅O₃": 22.8, "PbSnO₃": 26.0}, "atoms_held": [1, 3, 6, 8, 11, 14, 17, 20, 23, 26, 29, 31, 34, 36, 39, 42, 45, 48, 51, 53, 56, 59, 63, 66, 70, 73, 76, 79, 82, 85, 89, 92, 95, 98, 102, 105, 108, 111, 115, 118], "structure_before_relaxing_A": {"symbols": ["O", "O", "O", "O", "O", "O", "O", "O", "O", "O", "O", "O", "O", "O", "O", "O", "O", "O", "O", "O", "O", "O", "O", "O", "O", "O", "O", "O", "O", "O", "O", "O", "O", "Sc", "Sc", "Sc", "Y", "Y", "Y", "Y", "Y", "Sc", "Sc", "Sc", "La", "La", "La", "La", "La", "La", "La", "La", "La", "La", "La", "O", "O", "O", "O", "O", "O", "O", "O", "O", "O", "O", "O", "O", "O", "O", "O", "O", "O", "O", "O", "O", "O", "O", "O", "O", "O", "O", "O", "O", "O", "O", "O", "O", "O", "O", "O", "O", "O", "O", "Sn", "Sn", "Sn", "Sn", "Sn", "Sn", "Sn", "Sn", "Sn", "Sn", "Sn", "Sn", "Sn", "Pb", "Pb", "Pb", "Pb", "Pb", "Pb", "Pb", "Pb", "Pb", "Pb", "Pb", "Pb", "Pb"], "cell": [[5.867, 0.0, 0.0], [0.0, 5.867, 0.0], [0.164412, 0.0, 48.810242]], "positions": [[1.27801, 1.731925, 48.298956], [1.173385, 1.731925, 7.794334], [1.233171, 1.731925, 16.099955], [4.226372, 1.132, 8.817468], [4.286158, 1.132, 17.123089], [1.864826, 4.735, 48.298396], [1.760201, 4.735, 7.793774], [1.819987, 4.735, 16.099395], [4.813187, 4.135075, 8.816908], [4.872973, 4.135075, 17.122529], [0.692224, 0.261315, 2.007949], [0.75201, 0.261315, 10.31357], [0.811796, 0.261315, 18.619191], [2.271169, 3.194815, 2.144861], [2.330955, 3.194815, 10.450482], [2.390741, 3.194815, 18.756103], [1.262979, 1.8015, 4.664658], [1.322765, 1.8015, 12.970279], [1.382551, 1.8015, 21.2759], [4.076992, 1.201575, 3.641523], [4.136778, 1.201575, 11.947144], [4.196564, 1.201575, 20.252765], [1.849794, 4.665425, 4.664097], [1.90958, 4.665425, 12.969718], [1.969366, 4.665425, 21.275339], [4.663808, 4.0655, 3.640963], [4.723594, 4.0655, 11.946584], [4.78338, 4.0655, 20.252205], [5.234562, 5.605685, 6.297672], [5.294348, 5.605685, 14.603293], [3.655618, 2.672185, 6.16076], [3.715404, 2.672185, 14.466381], [3.77519, 2.672185, 22.772002], [-0.0, -0.0, 0.0], [0.059786, -0.0, 8.305621], [0.119572, -0.0, 16.611242], [2.993286, 2.9335, 8.305621], [3.053072, 2.9335, 16.611242], [0.029893, -0.0, 4.15281], [0.089679, -0.0, 12.458431], [0.149465, -0.0, 20.764052], [2.963393, 2.9335, 4.15281], [3.023179, 2.9335, 12.458431], [3.082965, 2.9335, 20.764052], [3.021857, 5.607178, 2.087047], [3.081643, 5.607178, 10.392668], [3.141429, 5.607178, 18.698289], [5.808536, 2.673678, 2.065763], [5.868322, 2.673678, 10.371384], [5.928108, 2.673678, 18.677005], [2.904929, 0.259822, 6.218574], [2.964715, 0.259822, 14.524195], [0.118251, 3.193322, 6.239858], [0.178037, 3.193322, 14.545479], [0.237823, 3.193322, 22.8511], [1.630778, 1.467022, 24.498197], [1.630778, 1.467022, 32.4889], [1.630778, 1.467022, 40.479603], [4.564279, 1.466478, 25.178071], [4.564279, 1.466478, 33.168774], [4.564279, 1.466478, 41.159477], [4.399867, 1.466478, 0.339937], [1.631544, 4.400522, 24.498197], [1.631544, 4.400522, 32.4889], [1.631544, 4.400522, 40.479603], [4.565044, 4.399978, 25.178071], [4.565044, 4.399978, 33.168774], [4.565044, 4.399978, 41.159477], [4.400633, 4.399978, 0.339937], [0.568965, 0.001597, 26.83581], [0.568965, 0.001597, 34.826513], [0.568965, 0.001597, 42.817216], [2.693358, 2.935097, 26.83581], [2.693358, 2.935097, 34.826513], [2.693358, 2.935097, 42.817216], [1.630778, 1.467022, 29.173423], [1.630779, 1.467022, 37.164126], [1.630778, 1.467022, 45.154829], [4.564279, 1.466478, 28.493548], [4.564279, 1.466478, 36.484251], [4.564279, 1.466478, 44.474954], [1.631544, 4.400522, 29.173423], [1.631544, 4.400522, 37.164126], [1.631544, 4.400522, 45.154829], [4.565045, 4.399978, 28.493548], [4.565044, 4.399978, 36.484251], [4.565044, 4.399978, 44.474954], [5.626858, 5.865403, 22.840458], [5.626858, 5.865403, 30.831161], [5.626858, 5.865403, 38.821864], [5.626858, 5.865403, 46.812567], [3.502466, 2.931903, 30.831161], [3.502466, 2.931903, 38.821864], [3.502466, 2.931903, 46.812567], [0.164411, -0.0, 24.838134], [0.164411, -0.0, 32.828837], [0.164411, -0.0, 40.81954], [3.097911, 2.9335, 24.838134], [3.097911, 2.9335, 32.828837], [3.097911, 2.9335, 40.81954], [2.9335, 2.9335, 0.0], [0.164411, -0.0, 28.833485], [0.164411, -0.0, 36.824188], [0.164411, -0.0, 44.814891], [3.097912, 2.9335, 28.833485], [3.097912, 2.9335, 36.824188], [3.097912, 2.9335, 44.814891], [3.20318, 5.865208, 26.83581], [3.20318, 5.865208, 34.826513], [3.20318, 5.865208, 42.817216], [5.926144, 2.931708, 26.83581], [5.926144, 2.931708, 34.826513], [5.926144, 2.931708, 42.817216], [2.992644, 0.001792, 22.840458], [2.992644, 0.001792, 30.831161], [2.992644, 0.001792, 38.821864], [2.992644, 0.001792, 46.812567], [0.269679, 2.935292, 30.831161], [0.269679, 2.935292, 38.821864], [0.269679, 2.935292, 46.812567]]}, "structure_after_relaxing_A": {"symbols": ["O", "O", "O", "O", "O", "O", "O", "O", "O", "O", "O", "O", "O", "O", "O", "O", "O", "O", "O", "O", "O", "O", "O", "O", "O", "O", "O", "O", "O", "O", "O", "O", "O", "Sc", "Sc", "Sc", "Y", "Y", "Y", "Y", "Y", "Sc", "Sc", "Sc", "La", "La", "La", "La", "La", "La", "La", "La", "La", "La", "La", "O", "O", "O", "O", "O", "O", "O", "O", "O", "O", "O", "O", "O", "O", "O", "O", "O", "O", "O", "O", "O", "O", "O", "O", "O", "O", "O", "O", "O", "O", "O", "O", "O", "O", "O", "O", "O", "O", "O", "Sn", "Sn", "Sn", "Sn", "Sn", "Sn", "Sn", "Sn", "Sn", "Sn", "Sn", "Sn", "Sn", "Pb", "Pb", "Pb", "Pb", "Pb", "Pb", "Pb", "Pb", "Pb", "Pb", "Pb", "Pb", "Pb"], "cell": [[5.867, 0.0, 0.0], [0.0, 5.867, 0.0], [0.164412, 0.0, 48.810242]], "positions": [[1.429174, 1.754666, 48.666321], [1.173385, 1.731925, 7.794334], [1.236138, 1.732422, 16.083721], [4.226372, 1.132, 8.817468], [4.280774, 1.137493, 17.117998], [1.906355, 4.651001, 48.697397], [1.760201, 4.735, 7.793774], [1.813164, 4.736518, 16.096934], [4.813187, 4.135075, 8.816908], [4.858916, 4.154295, 17.14388], [0.591361, 0.22425, 2.048436], [0.75201, 0.261315, 10.31357], [0.803792, 0.274814, 18.601415], [2.376559, 3.119097, 2.112938], [2.330955, 3.194815, 10.450482], [2.403969, 3.193055, 18.739599], [1.250875, 1.818796, 4.640831], [1.322765, 1.8015, 12.970279], [1.210393, 1.951564, 21.119728], [4.04643, 1.173934, 3.668451], [4.136778, 1.201575, 11.947144], [4.17746, 1.239993, 20.238197], [1.87343, 4.681528, 4.601684], [1.90958, 4.665425, 12.969718], [1.950077, 4.687561, 21.11737], [4.706961, 4.024429, 3.677072], [4.723594, 4.0655, 11.946584], [4.769194, 4.070722, 20.33161], [5.227581, 5.600353, 6.308899], [5.294348, 5.605685, 14.603293], [3.650936, 2.668345, 6.159893], [3.715404, 2.672185, 14.466381], [3.611408, 2.965514, 22.839965], [0.041441, -0.044705, 0.051789], [0.059786, 0.0, 8.305621], [0.110065, 0.011345, 16.606737], [2.993286, 2.9335, 8.305621], [3.053876, 2.935568, 16.605944], [0.002673, 0.003917, 4.1748], [0.089679, 0.0, 12.458431], [0.140828, 0.024816, 20.721369], [2.992979, 2.930318, 4.160446], [3.023179, 2.9335, 12.458431], [3.025971, 2.912595, 20.73521], [2.962488, 5.649049, 2.064407], [3.081643, 5.607178, 10.392668], [3.123271, 5.605608, 18.695638], [5.82549, 2.699287, 2.04767], [5.868322, 2.673678, 10.371384], [5.922702, 2.694763, 18.706477], [2.897848, 0.258341, 6.209891], [2.964715, 0.259822, 14.524195], [0.11526, 3.189369, 6.235294], [0.178037, 3.193322, 14.545479], [0.170491, 3.144765, 22.79264], [1.4554, 1.641131, 24.447991], [1.630778, 1.467022, 32.4889], [1.640265, 1.475896, 40.49613], [4.48815, 1.397557, 25.17425], [4.564279, 1.466478, 33.168774], [4.626107, 1.540606, 41.133821], [4.231077, 1.367749, 0.525022], [1.69413, 4.460465, 24.45425], [1.631544, 4.400522, 32.4889], [1.631277, 4.411219, 40.493801], [4.694885, 4.266783, 25.161728], [4.565044, 4.399978, 33.168774], [4.519289, 4.47068, 41.13354], [4.535378, 4.253426, 0.539303], [0.56857, -0.096195, 26.833511], [0.568965, 0.001597, 34.826513], [0.530858, 0.170735, 42.83093], [2.715061, 2.79455, 26.822271], [2.693358, 2.935097, 34.826513], [2.752317, 3.113186, 42.828042], [1.651393, 1.432109, 29.151584], [1.630779, 1.467022, 37.164126], [1.595488, 1.567029, 45.115384], [4.51667, 1.406139, 28.514673], [4.564279, 1.466478, 36.484251], [4.620617, 1.548593, 44.544267], [1.615381, 4.371607, 29.151252], [1.631544, 4.400522, 37.164126], [1.73202, 4.507539, 45.117355], [4.596241, 4.35716, 28.507994], [4.565044, 4.399978, 36.484251], [4.538669, 4.470026, 44.546593], [5.610144, 5.676435, 22.898469], [5.642562, 5.750433, 30.830009], [5.626858, 5.865403, 38.821864], [5.75147, 6.060778, 46.832065], [3.485834, 2.815703, 30.82662], [3.502466, 2.931903, 38.821864], [3.452943, 3.131146, 46.872974], [0.158785, 0.041538, 24.851251], [0.164411, 0.0, 32.828837], [0.159396, -0.006201, 40.819943], [3.09786, 2.942435, 24.812154], [3.097911, 2.9335, 32.828837], [3.111309, 2.927279, 40.820629], [2.928052, 2.924986, 0.093035], [0.16519, 0.015048, 28.834141], [0.164411, 0.0, 36.824188], [0.177688, -0.019696, 44.838419], [3.095944, 2.956686, 28.826887], [3.097912, 2.9335, 36.824188], [3.117635, 2.920854, 44.842293], [3.195182, 6.014629, 26.863015], [3.20318, 5.865208, 34.826513], [3.18088, 5.658922, 42.844978], [5.938062, 3.045297, 26.835375], [5.926144, 2.931708, 34.826513], [5.958721, 2.731313, 42.836358], [3.020609, -0.010258, 22.767928], [3.001967, 0.147333, 30.830488], [2.992644, 0.001792, 38.821864], [3.039957, -0.224552, 46.823876], [0.267376, 3.075324, 30.833789], [0.269679, 2.935292, 38.821864], [0.24855, 2.665554, 46.815725]]}}, "run_times": ["r²SCAN relaxation of a strained layer in the DFT code, 4 runs (20 atoms): 73 to 133 s each on 16 vCPUs (Intel Xeon).", "r²SCAN bands and permittivity of a strained layer in the DFT code, 2 runs (20 atoms): 165 to 257 s each on 16 vCPUs (Intel Xeon).", "r²SCAN, HSE06, dielectric-dependent hybrid and spin–orbit levels of a strained layer in the DFT code, 2 runs (20 atoms): 186 to 428 s each on 16 vCPUs (Intel Xeon).", "r²SCAN relaxation of the superlattice (120 atoms): 489 s on 16 vCPUs (Intel Xeon)."]}